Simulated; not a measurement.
{"formula": "Ti2Zn3Ga3", "space_group": "Pmmm", "property": "Bader charges", "method": {"name": "r²SCAN, with Bader's analysis of the density", "program": "our DFT code", "known_error": "In our tests on over 100 crystals, our DFT code's and VASP's mean charges of an element differed by 0.01 e in the median, and by about 0.3 e at most, in perchlorates, where our DFT code's match a calculation with all the electrons."}, "notes": ["A Bader charge is not an oxidation state: in a salt it's usually smaller, and in an alloy it also counts how the atoms share the space.", "Our own script averages the atoms' charges, and gives any maximum of the density on a bond between two like atoms of a non-metal or metalloid to those atoms.", "Electrons between the atoms, as in an electride, count as an atom's unless the density has a maximum there."], "values": {"mean_charges_e": {"Ti": 1.21, "Zn": -0.31, "Ga": -0.5}, "mean_basin_volumes_Å3": {"Ti": 10.9, "Zn": 15.0, "Ga": 17.0}}, "structure": {"cell": {"a": 3.844, "b": 3.89, "c": 7.884}, "sites": [["Ti", "2q", 0, 0, 0.2551], ["Zn", "1b", 0.5, 0, 0], ["Zn", "1e", 0, 0.5, 0], ["Zn", "1g", 0, 0.5, 0.5], ["Ga", "1d", 0.5, 0, 0.5], ["Ga", "2t", 0.5, 0.5, 0.2427]], "relaxed_in": "r²SCAN", "starting_structure": "a calculated one from the Alexandria database"}, "ground_state": {"method": "r²SCAN", "program": "our DFT code", "energy_above_hull_meV_per_atom": 0, "magnetic_order": "none"}, "run_times": {"this_property": ["Our DFT code, r²SCAN single point with Bader charges (8 atoms, 800 k-points): 45 s on 4 vCPUs (AMD EPYC)."]}}